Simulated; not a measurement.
{"title": "On LaF₃(0001), GeCl₄ hands one Cl to one La atom, and leaves with one of the surface's halogen atoms", "sort": "barrier of a ligand exchange", "process": "A model of a step in thermal atomic layer etching. Materials and reagents are varied systematically, so this pair needn't be a known or workable etch.", "equation": "F* + GeCl₄ → Cl* + GeFCl₃", "notation": "A star marks what is bound to the surface. Each gas is the one written molecule, though some would condense or form dimers, as those of Al and Ga do strongly.", "surface": "LaF₃(0001). The reacting atom is one of the top La atoms, chosen for its low coordination. It starts with 9 F as neighbours, of which no F is terminal. Only paths that hand the ligand to that atom were searched.", "series": [{"series": "On fluorides and fluorinated surfaces, GeCl₄ hands one Cl to a metal atom, and leaves with one of the surface's halogen atoms", "what_changes": "the surface", "here": "LaF₃(0001)"}, {"series": "On LaF₃(0001), a reagent hands one Cl to one La atom, and leaves with one of the surface's halogen atoms", "what_changes": "the reagent", "here": "GeCl₄"}, {"series": "On LaF₃(0001), MCl₄ hands one Cl to one La atom, and leaves with one of the surface's halogen atoms", "what_changes": "the central atom M", "here": "Ge"}], "method": {"slab": "The slab was cut from the crystal, at r²SCAN+rVV10's lattice, as a stoichiometric and nonpolar one whose ending the learned potential PET-MAD chose. Both its sides were relaxed in r²SCAN+rVV10 before its lowest atoms were held. For this record DFT relaxed all but the 24 held atoms of the slab's 108 (La₂₇F₈₁), in a periodic cell of 12.39 by 12.39 Å at 60° (1.33 nm²) that is 27.5 Å high.", "dft": "Plane-wave PAW DFT, with a cutoff of 570 eV (around which the plane waves fade out), the Γ point alone, Gaussian smearing of 0.02 eV and a dipole correction. Each gas is one molecule in a box, at the same cutoff. Structures were converged on r²SCAN+rVV10's own forces, to 0.03 eV/Å unless a doubt says otherwise, by our optimiser, in which a learned potential only chooses the next point. Each energy is then a single point with a search for lower electronic states, magnetic ones included. The values in HSE06-D3(BJ), rev-vdW-DF2, RPBE and ωB97M-V are such single points on r²SCAN+rVV10's structures, and not those methods' own minima or saddles. RPBE has no dispersion term, so can put a state that dispersion binds, as it does a large adsorbed molecule, far too high.", "search": "Paths were searched with the potential PET-MAD (PET-MAD-S 1.6, learned from r²SCAN without spin), with D3(BJ) added. From 64 choices of reacting atoms it relaxed 189 poses with the bonds half made, tried to climb from 20 of them to saddles, and drove the bonds from 20 other starts, and found 24 paths, repeats included. The choices were of these sorts: Ge goes to a bridging F of the same La atom; Ge goes to a bridging F that isn't bonded to that La atom. 6 of the lowest paths were then tried in the DFT run that was kept. The record gives one that runs downhill from the gas if there is one, and otherwise the lowest, preferring those without side reactions. Each saddle has a negative curvature in DFT, and was followed down on both sides. A lower path, or another reaction altogether, may exist. Any barrier between the gas and the path's start wasn't searched for in DFT. Where a path's products lie above its saddle, it was ranked mostly by their energy in the potential. The chosen path began with the reagent's centre already on the anion, so DFT also sought the way there, by drawing that bond apart. The given path starts with the steps that it found. The potential also searched for deeper bound states, from about 30 starts in which the ligand had already passed. By the potential, none was deep enough for its rise to the products to exceed the path's largest.", "zero_point_terms": "They are harmonic, from the vibrations of 8 atoms at and around the reacting bonds, with all the others held.", "warnings": "The optimiser's points go through the program's interface for dynamics, which can warn of a trajectory's energy whenever the search jumps to an unrelated structure. A real change of electronic state at a given structure shows against its single point, and is then listed as a doubt."}, "known_errors": ["This sort missed our check against the temperatures at which chlorosilanes begin to exchange Cl for F on fluoride powders, which tests only an order. Over 14 cases, the path's highest point over the free reagent in r²SCAN+rVV10 put 16 of 22 like pairs (73%) in the measured order, where the mark was 75% and chance gives 50%. No other reagent or sort of surface was tested. Si(CH₃)₄, which doesn't react, lay above SiCl₄ on 5 of the 5 fluorides that have both values, where the mark was 5 of 6. No single step's measured barrier was found.", "A search with twice the effort and another seed led DFT to a highest saddle or a product over 0.1 eV lower in 8 of 28 repeated cases (by up to 1.19 eV), and to another sort of outcome in 3. On bare oxides alone, it found a lower one in 4 of 7. A finer k-mesh changed 14 cases' energies by 0.003 eV on average (0.4% of their mean size), and by at most 0.01.", "Molecules and crystals passed our check of the changes between like cases, against measured or tabulated enthalpies, which include the vibrations that these energies lack. r²SCAN+rVV10's mean errors, with their shares of the enthalpies' mean size, were 0.17 eV (5%) for 19 sublimations of halides, 0.10 eV (9%) for 13 gaseous dimers and adducts, 0.31 eV (33%) for 9 gas reactions that each exchange two to four F for Cl (half of it from InF₃ alone) and 0.33 eV (35%) for 4 reactions that form gaseous acetylacetonates. In the first two groups its values mostly lie above the enthalpies. On r²SCAN+rVV10's structures the four shares were 4, 8, 50 and 52% in HSE06-D3(BJ); 11, 10, 39 and 46% in rev-vdW-DF2; 43, 42, 41 and 53% in RPBE; 4, 5, 35 and 24% in ωB97M-V.", "Energies are electronic ones, extrapolated to no smearing, with no zero-point, thermal or entropy terms and no spin–orbit coupling. They hold for this slab and coverage, and the slab's size wasn't varied for this case."], "doubts": ["Some of these results are doubtful; see the notes after them."], "reacting_bonds": {"site_and_mechanism": "Ge goes to a bridging F of the same La atom", "bonds_to_form": ["Cl111–La27", "Ge109–F98"], "bonds_to_break": ["Ge109–Cl111"], "bonds_free_to_break_or_stay": ["F98–La27"]}, "outcome": "Three saddles were found on the path. The step's largest rise is from intermediate 2 to the products apart.", "values": [{"quantity": "barrier", "definition": "The energy of saddle 2 less that of intermediate 1. It's the path's largest rise from a minimum to a later saddle. Each method takes its own largest such value, among the sound states that it calculated, so in HSE06-D3(BJ), rev-vdW-DF2 and RPBE it's from the path's start to saddle 2.", "eV": {"r²SCAN+rVV10": 0.66, "HSE06-D3(BJ)": 0.54, "rev-vdW-DF2": 0.63, "RPBE": 0.62, "ωB97M-V": 0.68}, "agreement": "The slab's 4 methods with dispersion span 0.14 eV, or 21% of r²SCAN+rVV10's value.", "zero_point_term_to_add_eV": {"r²SCAN+rVV10": 0.0}}, {"quantity": "saddle's energy from the gas", "definition": "The energy of saddle 2 less that of the reactants apart. It's negative where the saddle lies below the gas's level.", "eV": {"r²SCAN+rVV10": -0.04, "HSE06-D3(BJ)": -0.23, "rev-vdW-DF2": 0.12, "RPBE": 0.97, "ωB97M-V": -0.04}, "agreement": "The slab's 4 methods with dispersion disagree on the sign, and span 0.35 eV. RPBE, without dispersion, has the opposite sign to r²SCAN+rVV10.", "zero_point_term_to_add_eV": {"r²SCAN+rVV10": 0.02}}, {"quantity": "reverse barrier", "definition": "The energy of saddle 2 less that of intermediate 2. It's the largest such rise on the way back from the path's end.", "eV": {"r²SCAN+rVV10": 1.0, "HSE06-D3(BJ)": 0.87, "rev-vdW-DF2": 0.79, "RPBE": 0.43, "ωB97M-V": 1.03}, "agreement": "The slab's 4 methods with dispersion span 0.24 eV, or 24% of r²SCAN+rVV10's value.", "zero_point_term_to_add_eV": {"r²SCAN+rVV10": -0.01}}, {"quantity": "largest rise", "definition": "Each method's own largest rise from one state to a later one, between the reactants and the products, among the states that it calculated. In r²SCAN+rVV10 it's from intermediate 2 to the products apart.", "eV": {"r²SCAN+rVV10": 0.96, "HSE06-D3(BJ)": 0.97, "rev-vdW-DF2": 0.69, "RPBE": 0.97, "ωB97M-V": 0.95}, "agreement": "The slab's 4 methods with dispersion span 0.28 eV, or 29% of r²SCAN+rVV10's value.", "zero_point_term_to_add_eV": {"r²SCAN+rVV10": -0.03}}, {"quantity": "adsorption energy", "definition": "The energy of intermediate 1 less that of the reactants apart. It's negative where the gas binds. That state is a chemically bound adduct, with Ge109–F98 formed. Only places near the reacting sites were searched.", "eV": {"r²SCAN+rVV10": -0.7, "HSE06-D3(BJ)": -0.76, "rev-vdW-DF2": -0.48, "RPBE": 0.64, "ωB97M-V": -0.73}, "agreement": "The slab's 4 methods with dispersion agree on the sign, and span 0.28 eV, or 40% of r²SCAN+rVV10's value. RPBE, without dispersion, has the opposite sign to r²SCAN+rVV10.", "zero_point_term_to_add_eV": {"r²SCAN+rVV10": 0.03}}, {"quantity": "reaction energy", "definition": "The energy of the products apart less that of the reactants apart. It's negative where the step releases energy. The surface after was relaxed from this path's end, and may not be in its lowest form.", "eV": {"r²SCAN+rVV10": -0.08, "HSE06-D3(BJ)": -0.12, "rev-vdW-DF2": 0.01, "RPBE": 0.16, "ωB97M-V": -0.12}, "agreement": "The slab's 4 methods with dispersion lie on both sides of zero, and span 0.13 eV. RPBE, without dispersion, has the opposite sign to r²SCAN+rVV10.", "zero_point_term_to_add_eV": {"r²SCAN+rVV10": 0.01}}, {"quantity": "reaction energy before anything leaves", "definition": "The energy of the path's end less that of the reactants apart.", "eV": {"r²SCAN+rVV10": -1.04, "HSE06-D3(BJ)": -1.09, "rev-vdW-DF2": -0.68, "RPBE": 0.54, "ωB97M-V": -1.07}, "agreement": "The slab's 4 methods with dispersion agree on the sign, and span 0.41 eV, or 39% of r²SCAN+rVV10's value. RPBE, without dispersion, has the opposite sign to r²SCAN+rVV10.", "zero_point_term_to_add_eV": {"r²SCAN+rVV10": 0.04}}, {"quantity": "desorption energy of what leaves", "definition": "The energy of the products apart less that of the path's end. It includes the surface's relaxation afterwards, and no barrier to it was searched for.", "eV": {"r²SCAN+rVV10": 0.96, "HSE06-D3(BJ)": 0.97, "rev-vdW-DF2": 0.69, "RPBE": -0.39, "ωB97M-V": 0.95}, "agreement": "The slab's 4 methods with dispersion agree on the sign, and span 0.28 eV, or 29% of r²SCAN+rVV10's value. RPBE, without dispersion, has the opposite sign to r²SCAN+rVV10.", "zero_point_term_to_add_eV": {"r²SCAN+rVV10": -0.03}}], "rate_constants": {"about": "log₁₀ of rates in s⁻¹ over one saddle at one site, by harmonic transition-state theory. Each takes its method's energies, and r²SCAN+rVV10's quantum vibrations of the atoms that the zero-point terms cover, with those under 50 cm⁻¹ raised to that. The spread is that of the methods with dispersion. It isn't the whole error, since tunnelling, other paths, anharmonic motion and the other atoms' entropy are left out. None is given where a barrier is too low for the theory, or from a molecule that the method binds by under 3kT. They haven't been checked against measurements, and aren't rates of growth or etching.", "tables": [{"of": "From the gas over saddle 2. It's for a free site and an ideal gas at 1 Torr, and holds while adsorbed molecules mostly desorb again. None is given where they would mostly fill the site.", "rates": [{"celsius": 150, "log10_per_second": {"r²SCAN+rVV10": 0.4, "HSE06-D3(BJ)": 2.6, "rev-vdW-DF2": -1.5, "RPBE": -11.6, "ωB97M-V": 0.4}, "spread_in_decades": 4.1}, {"celsius": 250, "log10_per_second": {"r²SCAN+rVV10": 0.5, "HSE06-D3(BJ)": 2.3, "rev-vdW-DF2": -1.0, "RPBE": -9.2, "ωB97M-V": 0.5}, "spread_in_decades": 3.3}, {"celsius": 350, "log10_per_second": {"r²SCAN+rVV10": 0.6, "HSE06-D3(BJ)": 2.1, "rev-vdW-DF2": -0.7, "RPBE": -7.6, "ωB97M-V": 0.6}, "spread_in_decades": 2.8}]}, {"of": "From intermediate 1 over saddle 2. The molecule can desorb instead, so this doesn't rank gases by how readily they react. Another stretch of the step rises by more than this barrier, so the whole step can be slower.", "rates": [{"celsius": 150, "log10_per_second": {"r²SCAN+rVV10": 4.6, "HSE06-D3(BJ)": 6.0, "rev-vdW-DF2": 5.3, "RPBE": null, "ωB97M-V": 4.3}, "spread_in_decades": 1.7}, {"celsius": 250, "log10_per_second": {"r²SCAN+rVV10": 6.1, "HSE06-D3(BJ)": 7.3, "rev-vdW-DF2": 6.7, "RPBE": null, "ωB97M-V": 5.8}, "spread_in_decades": 1.5}, {"celsius": 350, "log10_per_second": {"r²SCAN+rVV10": 7.1, "HSE06-D3(BJ)": 8.1, "rev-vdW-DF2": 7.6, "RPBE": null, "ωB97M-V": 6.9}, "spread_in_decades": 1.2}]}, {"of": "Backwards from intermediate 2 over saddle 2. The molecule can desorb instead, so this doesn't rank gases by how readily they react.", "rates": [{"celsius": 150, "log10_per_second": {"r²SCAN+rVV10": 0.9, "HSE06-D3(BJ)": 2.4, "rev-vdW-DF2": 3.3, "RPBE": null, "ωB97M-V": 0.4}, "spread_in_decades": 2.9}, {"celsius": 250, "log10_per_second": {"r²SCAN+rVV10": 3.1, "HSE06-D3(BJ)": 4.4, "rev-vdW-DF2": 5.1, "RPBE": null, "ωB97M-V": 2.8}, "spread_in_decades": 2.3}, {"celsius": 350, "log10_per_second": {"r²SCAN+rVV10": 4.7, "HSE06-D3(BJ)": 5.7, "rev-vdW-DF2": 6.3, "RPBE": null, "ωB97M-V": 4.4}, "spread_in_decades": 1.9}]}]}, "notes": ["The first search's path had its top at -0.04 eV from the reactants apart in r²SCAN+rVV10, and a saddle at which none of the step's bonds was clearly changing. So the search was repeated from another seed. That gave a path whose saddles and end reach -0.09 eV, and whose reaction energy is -0.08 eV. It may have had no saddle, or a higher start. It was less sound or not clearly better, so this record gives the first. The first's reaction energy is -0.08 eV."], "states": {"about": "All of these are r²SCAN+rVV10's, unless a key names another method. An atom's number is its place in the cell, and a bonded neighbour is any atom within about 1.3 times the sum of the covalent radii, which at a saddle can be a mere contact. Energies count from the surface before the step, with any arriving gas far away. An imaginary wavenumber is from DFT's curvature along a direction that the optimiser's model gave, so its size is a lower limit. A slab's gap and edges are those of the whole thin slab at its k-points, surface states and underside included, so they aren't the material's own. Where a molecule has no bound empty level, its LUMO is a state of its box. The dipole is the whole cell's, and is positive where its positive end is on top.", "in_order": [{"state": "the surface before the step", "is": "a minimum", "lengths_Å": {"F98–La27": 2.37}, "bonded_neighbours_Å": {"La27": "9 F at 2.37 to 2.97", "F98": "La27 2.37, La7 2.42"}, "bader_charges_e": {"La27": 2.39, "F98": -0.79}, "gap_eV": {"r²SCAN+rVV10": 6.93, "HSE06-D3(BJ)": 9.03}, "band_edges_from_the_vacuum_eV": {"r²SCAN+rVV10": {"highest_filled": -8.97, "lowest_empty": -2.04}, "HSE06-D3(BJ)": {"highest_filled": -10.03, "lowest_empty": -1.0}}, "dipole_e_Å": 0.01}, {"state": "the arriving gas", "is": "a molecule of GeCl₄", "lengths_Å": {"Ge109–Cl111": 2.11}, "bonded_neighbours_Å": {"Ge109": "Cl113 2.11, Cl111 2.11, Cl112 2.11, Cl110 2.11", "Cl111": "Ge109 2.11"}, "bader_charges_e": {"Ge109": 1.98, "Cl111": -0.49}, "homo_lumo_gap_eV": {"r²SCAN+rVV10": 5.29, "HSE06-D3(BJ)": 6.33}}, {"state": "the path's start", "is": "a minimum", "energy_eV": -0.66, "lengths_Å": {"Cl111–La27": 3.9, "Ge109–F98": 2.86, "Ge109–Cl111": 2.11, "F98–La27": 2.41}, "bonded_neighbours_Å": {"La27": "9 F at 2.41 to 2.99", "F98": "La27 2.41, La7 2.45", "Ge109": "Cl111 2.11, Cl113 2.12, Cl112 2.13, Cl110 2.13", "Cl111": "Ge109 2.11"}, "bader_charges_e": {"La27": 2.4, "F98": -0.81, "Ge109": 1.98, "Cl111": -0.47, "sum over the atoms from the gas": 0.04}, "gap_eV": {"r²SCAN+rVV10": 4.87, "HSE06-D3(BJ)": 5.98}, "dipole_e_Å": 0.04, "other_bonds_since_the_reactants": "La7–Cl112 and La19–Cl110 formed"}, {"state": "saddle 1", "is": "a saddle", "energy_eV": -0.65, "lengths_Å": {"Cl111–La27": 3.45, "Ge109–F98": 2.53, "Ge109–Cl111": 2.13, "F98–La27": 2.44}, "angles_deg": {"Ge109–Cl111–La27": 102, "F98–La27–Cl111": 55, "Cl111–Ge109–F98": 75, "La27–F98–Ge109": 125}, "imaginary_wavenumber_per_cm": 27, "bonded_neighbours_Å": {"La27": "9 F at 2.39 to 3.02, Cl111 3.45", "F98": "La27 2.44, La7 2.49", "Ge109": "Cl111 2.13, Cl113 2.13, Cl112 2.13, Cl110 2.14", "Cl111": "Ge109 2.13, La27 3.45"}, "bader_charges_e": {"La27": 2.39, "F98": -0.81, "Ge109": 2.0, "Cl111": -0.48}, "gap_eV": {"r²SCAN+rVV10": 4.63, "HSE06-D3(BJ)": 5.72}, "dipole_e_Å": -0.01, "other_bonds_since_the_reactants": "La7–Cl112 and La19–Cl110 formed"}, {"state": "intermediate 1", "is": "a minimum", "energy_eV": -0.7, "lengths_Å": {"Cl111–La27": 3.18, "Ge109–F98": 2.03, "Ge109–Cl111": 2.19, "F98–La27": 2.6}, "bonded_neighbours_Å": {"La27": "9 F at 2.37 to 2.97, Cl111 3.18", "F98": "Ge109 2.03, La27 2.60, La7 2.60", "Ge109": "F98 2.03, Cl110 2.16, Cl113 2.17, Cl112 2.17, Cl111 2.19", "Cl111": "Ge109 2.19, La27 3.18"}, "bader_charges_e": {"La27": 2.39, "F98": -0.8, "Ge109": 2.06, "Cl111": -0.51}, "gap_eV": {"r²SCAN+rVV10": 4.18, "HSE06-D3(BJ)": 5.24}, "dipole_e_Å": -0.3, "other_bonds_since_the_reactants": "La7–Cl112, La15–F99 and La19–Cl110 formed"}, {"state": "saddle 2", "is": "a saddle", "energy_eV": -0.04, "lengths_Å": {"Cl111–La27": 2.88, "Ge109–F98": 1.79, "Ge109–Cl111": 2.48, "F98–La27": 4.1}, "angles_deg": {"Ge109–Cl111–La27": 125, "F98–La27–Cl111": 42, "Cl111–Ge109–F98": 79, "La27–F98–Ge109": 100}, "imaginary_wavenumber_per_cm": 22, "bonded_neighbours_Å": {"La27": "F85 2.37, F86 2.41, F83 2.41, F75 2.43, F87 2.45, F84 2.46, F65 2.63, Cl111 2.88", "F98": "Ge109 1.79, La7 2.47", "Ge109": "F98 1.79, Cl113 2.12, Cl112 2.18, Cl110 2.18, Cl111 2.48", "Cl111": "Ge109 2.48, La27 2.88"}, "bader_charges_e": {"La27": 2.37, "F98": -0.74, "Ge109": 2.12, "Cl111": -0.64}, "gap_eV": {"r²SCAN+rVV10": 4.09, "HSE06-D3(BJ)": 5.13}, "dipole_e_Å": -0.44, "other_bonds_since_the_reactants": "La3–F94, La14–F96, La15–F99 and La19–Cl110 formed, and La27–F99 parted"}, {"state": "intermediate 2", "is": "a minimum", "energy_eV": -1.04, "lengths_Å": {"Cl111–La27": 2.89, "Ge109–F98": 1.76, "Ge109–Cl111": 4.67, "F98–La27": 5.61}, "bonded_neighbours_Å": {"La27": "8 F at 2.42 to 2.74, Cl111 2.89", "F98": "Ge109 1.76, La7 2.57", "Ge109": "F98 1.76, F91 1.99, Cl110 2.15, Cl112 2.15, Cl113 2.17", "Cl111": "La27 2.89, La19 3.05, La7 3.10"}, "bader_charges_e": {"La27": 2.37, "F98": -0.73, "Ge109": 2.23, "Cl111": -0.74}, "gap_eV": {"r²SCAN+rVV10": 4.57, "HSE06-D3(BJ)": 5.64}, "dipole_e_Å": -0.33, "other_bonds_since_the_reactants": "La3–Cl112, La5–Cl113, La7–Cl111, La19–Cl111, La27–F97 and F91–Ge109 formed"}, {"state": "saddle 3", "is": "a saddle", "energy_eV": -0.51, "lengths_Å": {"Cl111–La27": 2.88, "Ge109–F98": 1.84, "Ge109–Cl111": 4.89, "F98–La27": 5.53}, "angles_deg": {"Ge109–Cl111–La27": 141, "F98–La27–Cl111": 27, "Cl111–Ge109–F98": 21, "La27–F98–Ge109": 171}, "imaginary_wavenumber_per_cm": 26, "bonded_neighbours_Å": {"La27": "8 F at 2.42 to 2.65, Cl111 2.88", "F98": "Ge109 1.84, La7 2.44", "Ge109": "F98 1.84, F91 1.89, Cl110 2.12, Cl113 2.15, Cl112 2.19", "Cl111": "La27 2.88, La19 3.03, La7 3.09"}, "bader_charges_e": {"La27": 2.36, "F98": -0.75, "Ge109": 2.22, "Cl111": -0.73}, "gap_eV": {"r²SCAN+rVV10": 4.58, "HSE06-D3(BJ)": 5.63}, "dipole_e_Å": -0.47, "other_bonds_since_the_reactants": "La7–Cl111, La19–Cl111, La27–F97 and F91–Ge109 formed"}, {"state": "the path's end", "is": "a minimum", "energy_eV": -1.04, "lengths_Å": {"Cl111–La27": 2.9, "Ge109–F98": 1.76, "Ge109–Cl111": 4.65, "F98–La27": 5.62}, "bonded_neighbours_Å": {"La27": "8 F at 2.42 to 2.74, Cl111 2.90", "F98": "Ge109 1.76, La7 2.58", "Ge109": "F98 1.76, F91 1.99, Cl113 2.15, Cl110 2.16, Cl112 2.17", "Cl111": "La27 2.90, La19 3.06, La7 3.09"}, "bader_charges_e": {"La27": 2.37, "F98": -0.73, "Ge109": 2.23, "Cl111": -0.74}, "gap_eV": {"r²SCAN+rVV10": 4.57, "HSE06-D3(BJ)": 5.64}, "dipole_e_Å": -0.35, "other_bonds_since_the_reactants": "La3–Cl110, La5–Cl112, La7–Cl111, La19–Cl111, La27–F97 and F91–Ge109 formed"}, {"state": "the surface after the step", "is": "a minimum", "lengths_Å": {"Cl111–La27": 2.92}, "bonded_neighbours_Å": {"La27": "8 F at 2.42 to 2.80, Cl111 2.92", "Cl111": "La27 2.92, La7 3.06, La19 3.10"}, "bader_charges_e": {"La27": 2.37, "Cl111": -0.75}, "gap_eV": {"r²SCAN+rVV10": 5.94, "HSE06-D3(BJ)": 7.7}, "band_edges_from_the_vacuum_eV": {"r²SCAN+rVV10": {"highest_filled": -8.21, "lowest_empty": -2.27}, "HSE06-D3(BJ)": {"highest_filled": -8.86, "lowest_empty": -1.16}}, "dipole_e_Å": -0.13, "other_bonds_since_the_reactants": "La7–Cl111 and La19–Cl111 formed"}, {"state": "the leaving gas", "is": "a molecule of GeCl₃F", "lengths_Å": {"Ge109–F98": 1.71}, "bonded_neighbours_Å": {"F98": "Ge109 1.71", "Ge109": "F98 1.71, Cl110 2.10, Cl112 2.10, Cl113 2.10"}, "bader_charges_e": {"F98": -0.69, "Ge109": 2.17}, "homo_lumo_gap_eV": {"r²SCAN+rVV10": 5.62, "HSE06-D3(BJ)": 6.67}}]}, "structures": {"about": "Positions in Å of the reacting groups and the atoms that hold them, with the vacuum along +z. The minima and saddles are r²SCAN+rVV10's. The slab is periodic in its plane, so two bonded atoms may be printed a cell apart.", "the path's start": "La3 10.28 -1.31 14.47; La5 8.38 -4.75 14.47; La7 6.12 -1.11 14.47; La19 8.37 2.38 14.48; La27 10.25 -8.43 14.47; F91 8.76 -2.75 15.69; F98 5.69 0.98 15.67; Ge109 6.28 0.89 18.47; Cl110 7.60 2.38 17.68; Cl111 4.26 1.44 18.27; Cl112 6.75 -1.06 17.74; Cl113 6.71 0.82 20.55", "saddle 1": "La3 10.24 -1.23 14.48; La5 8.42 -4.70 14.48; La7 6.07 -1.11 14.48; La19 8.37 2.35 14.47; La27 10.23 -8.40 14.48; F91 8.81 -2.73 15.72; F98 5.67 1.01 15.73; Ge109 5.99 1.11 18.24; Cl110 7.54 2.43 17.60; Cl111 4.04 1.91 17.91; Cl112 6.38 -0.94 17.80; Cl113 6.15 1.15 20.37", "saddle 2": "La3 10.22 -1.15 14.49; La5 8.44 -4.71 14.45; La7 6.02 -1.30 14.49; La19 8.38 2.35 14.51; La27 10.28 -8.29 14.46; F91 8.78 -2.72 15.66; F98 5.94 -0.39 16.78; Ge109 6.57 0.64 18.10; Cl110 7.86 2.33 17.60; Cl111 4.71 2.05 17.25; Cl112 8.16 -0.78 18.48; Cl113 5.59 0.61 19.98", "saddle 3": "La3 10.41 -1.32 14.43; La5 8.34 -4.87 14.41; La7 6.20 -1.15 14.55; La19 8.32 2.33 14.51; La27 10.21 -8.29 14.49; F91 8.74 -2.85 15.96; F98 6.87 -1.67 16.84; Ge109 8.02 -2.82 17.70; Cl110 8.67 -1.24 18.97; Cl111 6.03 1.41 16.27; Cl112 9.55 -4.31 18.19; Cl113 6.35 -4.12 18.04", "the path's end": "La3 10.41 -1.33 14.46; La5 8.34 -4.84 14.43; La7 6.17 -1.17 14.50; La19 8.31 2.32 14.51; La27 10.20 -8.30 14.49; F91 8.75 -2.75 15.81; F98 6.80 -1.79 16.92; Ge109 8.20 -2.49 17.71; Cl110 9.92 -1.19 17.77; Cl111 6.01 1.35 16.28; Cl112 8.19 -4.67 17.68; Cl113 7.50 -2.21 19.72"}, "notes_on_the_results": {"doubts": ["By saddle 2, La14–F96 formed too. The equation doesn't show that, and the energies include it.", "At saddle 2 none of the step's own bonds is clearly forming or breaking: each is either well beyond a bond's length or little changed by the unstable mode, in which F98 moves most. So it's either a very loose saddle or that of another motion on the way, such as a group's turning. Values that rest on it are this path's, and a better path may lie lower."]}, "run_times": ["search for a molecule's low forms with the learned potential OrbMol-v2, 2 runs (5 atoms): 9 to 12 s each on 8 vCPUs (AMD EPYC).", "search for the step's paths with the learned potential PET-MAD and D3(BJ), 2 runs (113 atoms): 3,581 to 4,109 s each on 16 vCPUs (AMD EPYC).", "r²SCAN+rVV10 relaxation, with the learned potential PET-MAD choosing the steps, 13 runs (108 to 113 atoms): 36 to 414 s each on 16 vCPUs (AMD EPYC, Intel Xeon).", "r²SCAN+rVV10 single point, with a search for lower electronic states, 24 runs (108 to 113 atoms): 61 to 273 s each on 16 vCPUs (AMD EPYC, AMD EPYC 9755, Intel Xeon, Intel Xeon 6975P-C, Intel Xeon Platinum 8488C).", "r²SCAN+rVV10 relaxation of a molecule in the DFT code, with the learned potential PET-MAD choosing the steps, 4 runs (5 atoms): 15 to 40 s each on 8 vCPUs (AMD EPYC, AMD EPYC 9755, Intel Xeon).", "r²SCAN+rVV10 single point of a molecule in the DFT code, with a search for lower electronic states, 6 runs (5 atoms): 20 to 42 s each on 8 vCPUs (AMD EPYC, Intel Xeon).", "r²SCAN+rVV10 search for saddles and their ends in the DFT code, with the learned potential PET-MAD choosing the steps, 5 runs (113 atoms): 353 to 10,468 s each on 16 vCPUs (AMD EPYC, Intel Xeon).", "rev-vdW-DF2 single point of a molecule in the DFT code, with a search for lower electronic states, 5 runs (5 atoms): 18 to 37 s each on 8 vCPUs (AMD EPYC, AMD EPYC 9755).", "RPBE single point of a molecule in the DFT code, with a search for lower electronic states, 5 runs (5 atoms): 10 to 23 s each on 8 vCPUs (AMD EPYC, Intel Xeon).", "HSE06-D3(BJ) single point of a molecule in the DFT code, with a search for lower electronic states, 3 runs (5 atoms): 25 to 38 s each on 8 vCPUs (AMD EPYC, AMD EPYC 9755).", "ωB97M-V single point of a molecule in the DFT code, with a search for lower electronic states, 3 runs (5 atoms): 62 to 128 s each on 8 vCPUs (AMD EPYC).", "rev-vdW-DF2 single point, with a search for lower electronic states, 3 runs (108 atoms): 46 to 99 s each on 16 vCPUs (AMD EPYC).", "RPBE single point, with a search for lower electronic states, 3 runs (108 atoms): 44 to 88 s each on 16 vCPUs (AMD EPYC).", "HSE06-D3(BJ) single point, with a search for lower electronic states, 2 runs (108 atoms): 15 to 19 s each on one H200.", "ωB97M-V single point, with a search for lower electronic states, 3 runs (108 atoms): 28 to 39 s each on one H200.", "rev-vdW-DF2 single points on 8 structures in the DFT code, with a search for lower electronic states (113 atoms): 440 s on 16 vCPUs (AMD EPYC).", "RPBE single points on 8 structures in the DFT code, with a search for lower electronic states (113 atoms): 332 s on 16 vCPUs (Intel Xeon).", "HSE06-D3(BJ) single points on 8 structures in the DFT code, with a search for lower electronic states (113 atoms): 136 s on one H100.", "ωB97M-V single points on 8 structures in the DFT code, with a search for lower electronic states (113 atoms): 343 s on one H100.", "r²SCAN+rVV10 force constants by finite differences in the DFT code, 13 runs (108 to 113 atoms): 190 to 1,365 s each on 16 vCPUs (AMD EPYC, Intel Xeon, Intel Xeon 6975P-C).", "r²SCAN+rVV10 force constants by finite differences in the DFT code, 3 runs (5 atoms): 91 to 291 s each on 8 vCPUs (AMD EPYC, AMD EPYC 9755).", "rev-vdW-DF2 single points on 4 structures in the DFT code, with a search for lower electronic states (113 atoms): 207 s on 16 vCPUs (AMD EPYC).", "RPBE single points on 4 structures in the DFT code, with a search for lower electronic states (113 atoms): 496 s on 16 vCPUs (Intel Xeon).", "HSE06-D3(BJ) single points on 4 structures in the DFT code, with a search for lower electronic states (113 atoms): 63 s on one H100.", "ωB97M-V single points on 4 structures in the DFT code, with a search for lower electronic states (113 atoms): 147 s on one H100.", "search for bound states with the learned potential PET-MAD and D3(BJ) (113 atoms): 299 s on 16 vCPUs (AMD EPYC).", "HSE06-D3(BJ) single point, with a search for lower electronic states (108 atoms): 15 s on one H100.", "search for low forms with the learned potential PET-MAD and D3(BJ) (108 atoms): 1,321 s on 16 vCPUs (AMD EPYC).", "r²SCAN+rVV10 relaxation of a molecule in the DFT code, with the learned potential OrbMol-v2 choosing the steps, 2 runs (5 atoms): 15 to 29 s each on 16 vCPUs (AMD EPYC).", "HSE06-D3(BJ) single point of a molecule in the DFT code, with a search for lower electronic states, 2 runs (5 atoms): 8 to 9 s each on one H200.", "ωB97M-V single point of a molecule in the DFT code, with a search for lower electronic states, 2 runs (5 atoms): 12 to 21 s each on one H200."]}